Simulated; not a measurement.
{"formula": "NbSbO4", "space_group": "Pnna", "property": "relaxed structure and ground state", "method": {"name": "B3LYP", "program": "dft", "in_general": "The crystal is relaxed with density functional theory in a plane-wave PAW code, using B3LYP, a hybrid functional that was fitted to molecules, with a fifth of exact exchange, with spin. DFT starts from a learned potential's guess (PET-MAD or PET-OMat) where that lies near the starting structure, and from the starting structure too where the guess goes far. A few collinear magnetic orders are tried wherever a moment survives, and the relaxation keeps the starting symmetry unless such an order lowers it. All this is at 0 K, for perfectly ordered crystals, without zero-point energy, spin–orbit coupling, a Hubbard U or long-range dispersion forces. Here r²SCAN relaxes each crystal first and searches its magnetic orders. B3LYP then relaxes it again on a coarser k-mesh, and its energy is corrected to the usual mesh by the change that r²SCAN shows between the two. In HSE06, where we tested it, that leaves an error of about 2 meV per atom in an insulator, and up to 20 in a metal. Where both functionals give a crystal no moments and a gap of over 0.15 eV, and r²SCAN shows that the coarser mesh displaces its structure, that is corrected in the same way."}, "structure": {"cell": {"a": 5.664, "b": 11.989, "c": 5.069}, "sites": [["Nb", "4d", 0.1375, 0.25, 0.25], ["Sb", "4c", 0.25, 0, 0.6841], ["O", "8e", 0.0809, 0.0945, 0.4123], ["O", "8e", 0.1556, 0.7024, 0.5046]], "relaxed_in": "B3LYP", "starting_structure": "a measured one from the Crystallography Open Database", "before_relaxation": {"space_group": "Pna2_1", "cell": {"a": 5.557, "b": 4.932, "c": 11.795}, "sites": [["Nb", "4a", 0.1055, 0.0083, 0], ["Sb", "4a", 0.0255, 0.4484, 0.2516], ["O", "4a", 0.0818, 0.7112, 0.4418], ["O", "4a", 0.1303, 0.2233, 0.5443], ["O", "4a", 0.1529, 0.8324, 0.8397], ["O", "4a", 0.1779, 0.1655, 0.1505]]}}, "values": {"volume_Å3_per_atom": 14.34, "density_g_per_cm3": 5.38, "band_gap_eV": 4.07, "least_direct_gap_eV": 4.32, "magnetic_order": "none"}, "measured": ["The calculation began from the structure of COD 1530606 (Kristallografiya 26, 341, 1981)."], "notes_on_the_results": {"notes": ["Relaxed NbSbO₄: space group Pnna, 24 atoms in the primitive cell, 14.34 Å³ per atom, 5.38 g/cm³", "The crystal began in space group Pna2_1 with 24 atoms in the primitive cell, and ended within 0.03 Å of this higher symmetry.", "Neighbours: Nb has 6 O (2 at 1.83, 2 at 2.06 and 2 at 2.15 Å, the nearest two 101° apart) [NbO₆ octahedron, uneven bonds, angles 79 to 101°]. Sb has 4 O (2 at 2.02 and 2 at 2.24 Å) [SbO₄, all to one side, with angles of 75, 88, 94 and 155°; 2 more O at 2.94 Å]. O1 has 2 Sb at 2.02 and 2.24 Å and 1 Nb at 2.06 Å. O2 has 2 Nb at 1.83 and 2.15 Å (145° apart). The shortest Sb–Sb distance is 3.39 Å, Nb–Sb 3.73 Å and Nb–Nb 3.80 Å.", "Elemental Sb couldn't be calculated in B3LYP, so there is no formation energy.", "Magnetism: no moments.", "r²SCAN had relaxed the crystal to 13.63 Å³ per atom.", "Band gap (B3LYP): 4.07 eV, indirect, from a point near k = (0, 0, 0.13) to a point near k = (0.5, 0.17, 0.5). The least direct gap is 4.32 eV, at Γ. On this structure r²SCAN's gap is 2.89 eV, and its least direct gap is 3.14 eV. Here k is in the reciprocal axes of the conventional cell."]}, "run_times": {"this_calculation": ["r²SCAN single point, 3 runs (24 atoms): from 10 s (18 k-points) to 33 s (120 k-points) on 4 vCPUs (AMD EPYC), summing to 72 s.", "r²SCAN single point (24 atoms, 120 k-points): 10 s on 16 vCPUs (AMD EPYC).", "r²SCAN relaxation (24 atoms, 36 k-points, 8 steps): 13 s on 16 vCPUs (Intel Xeon).", "B3LYP relaxation (24 atoms, 18 k-points, 10 steps): 75 s on 16 vCPUs (AMD EPYC).", "r²SCAN single point with band energies, 2 runs (24 atoms, 24 k-points): 24 s (bands at 34 k-points) and 44 s (bands at 72 k-points) on 16 vCPUs.", "B3LYP single point with band energies (24 atoms, 24 k-points, bands at 4 k-points): 91 s on 16 vCPUs (Intel Xeon).", "Together these used 73 vCPU-minutes."]}}